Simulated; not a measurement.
{"formula": "KNa2Tl3Br6", "space_group": "C2/m", "property": "effective masses", "method": {"name": "r²SCAN+rVV10 without spin–orbit coupling or phonons, as the bare bands' conductivity masses, averaged over each edge's carriers at 300 K", "program": "The DFT code and BoltzTraP2 26.3.1", "known_error": "Without spin–orbit coupling, masses in compounds of Tl, Pb, Bi, Po or At can be far off, and in our tests on two lead chalcogenides were about four times the measured ones or more."}, "notes": ["A carrier's mass is the harmonic mean over directions.", "The distance to the next band is the least at one k-point, among the states within 0.1 eV of the edge.", "Spin–orbit coupling on its heavy atoms can change the masses markedly.", "Coordinates of k are in the reciprocal axes of the conventional cell.", "The remaining notes are on the crystal's structure and ground state.", "Without spin–orbit coupling, the gap in r²SCAN+rVV10 of a halide of Tl or Pb is typically about 10% too narrow.", "With spin–orbit coupling a gap in r²SCAN+rVV10 is usually too narrow, so it needn't be nearer the real one than the gap without."], "values": {"electron_mass_mₑ": 0.78, "electron_masses_by_direction_mₑ": {"at 2° from c": 0.53, "along b": 0.72, "at 2° from the normal to the bc plane": 1.8}, "electron_density_of_states_mass_mₑ": 1.4, "effective_density_of_conduction_states_at_300_K_per_cm3": 4.1e+19, "conduction_bottom_at": "zone-boundary point k = (0.5, 0.5, 0)", "distance_to_the_next_conduction_band_eV": 0.21, "hole_mass_mₑ": 0.99, "hole_masses_by_direction_mₑ": {"at 16° from [10−1]": 0.52, "along b": 1.7, "at 26° from [101]": 2.0}, "hole_density_of_states_mass_mₑ": 1.1, "effective_density_of_valence_states_at_300_K_per_cm3": 3e+19, "valence_top_at": "zone-boundary point k = (1, 0, −0.5)", "distance_to_the_next_valence_band_eV": 0.25}, "structure": {"cell": {"a": 19.766, "b": 4.441, "c": 9.14, "beta": 105.37}, "sites": [["K", "2a", 0, 0, 0], ["Na", "4i", 0.3288, 0, 0.6634], ["Tl", "2c", 0, 0, 0.5], ["Tl", "4i", 0.3369, 0, 0.1747], ["Br", "4i", 0.1703, 0, 0.106], ["Br", "4i", 0.1743, 0, 0.5647], ["Br", "4i", 0.4838, 0, 0.7463]], "relaxed_in": "r²SCAN+rVV10", "starting_structure": "a calculated one from the Alexandria database"}, "ground_state": {"method": "r²SCAN+rVV10", "program": "dft", "energy_above_hull_meV_per_atom": 32, "magnetic_order": "none"}, "run_times": {"this_property": ["r²SCAN+rVV10 single point with band energies, 5 runs (12 atoms, 24 k-points): from 10 s (bands at 50 k-points) to 37 s (bands at 320 k-points) on 16 vCPUs (Intel Xeon), summing to 1.7 min.", "r²SCAN+rVV10 single point with band energies (12 atoms, 24 k-points, bands at 10 k-points): 12 s on 4 vCPUs (Intel Xeon).", "BoltzTraP2, band interpolation and Boltzmann transport (12 atoms, 5 bands, 559 irreducible k-points): 24 s on 4 vCPUs (Intel Xeon).", "Together these used 29 vCPU-minutes."]}}